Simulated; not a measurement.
{"formula": "MgSnF6", "space_group": "R-3", "property": "lattice thermal conductivity", "of": {"temperature_K": 300}, "method": {"name": "the phonons' Boltzmann equation with three-phonon, four-phonon and isotope scattering, and wave-like tunnelling between branches, on forces from r²SCAN", "program": "The DFT code, phono3py 4.13 and FourPhonon 1.3, with our own scripts for the force constants", "known_error": "In our test of r²SCAN near 300 K on 44 crystals that are bonded in three dimensions, it lay typically 13% above single crystals' measured values and 50% above polycrystals', and one in ten was off by a factor of 2."}, "notes": ["The crystal is taken as perfectly ordered, and any mixing of its elements on one kind of site, as in a solid solution, would usually lower the conductivity, and greatly if their masses differ widely.", "The conductivity is a mean over directions, for the perfect lattice as it is at 0 K, whether or not that survives to this temperature.", "The force constants were fitted to the forces in 170 randomly displaced supercells, with Born charges found by perturbation theory with r²SCAN.", "The strongest bonds set the cubic forces' share, which says little of a loosely held atom.", "The carriers' medians are weighted by the heat that each mode carries, and that of the free path needn't be the product of the other two. These medians follow whichever modes still carry the heat, so more scattering can raise them.", "Branches are counted from the lowest at each wavevector.", "The phonons' mesh has 1,089 wavevectors, and a listed mode's share of the heat is that of all its equivalent wavevectors together. The modes nearest Γ also stand for the longer waves that the mesh misses, so their shares, and those of the lowest frequencies, depend on the mesh.", "Tunnelling between branches is in the conductivity, and is left out of the shares of the heat and of the medians.", "The grains' walls are taken to scatter every phonon. The values by axis within one grain have the bulk crystal's tunnelling.", "Wavevectors q are in the reciprocal axes of the conventional cell.", "The values leave out spin–orbit coupling.", "The remaining notes are on the crystal's structure and ground state.", "The gap of a halide in r²SCAN is typically 25 to 35% too narrow, by our tests."], "caution": "The crystal's structure or ground state is in some doubt; see the notes after the results.", "values": {"conductivity_W_per_m_K": 6.2, "conductivity_by_axis_W_per_m_K": {"a": 5.3, "b": 5.3, "c": 7.8}, "isotopically_pure_conductivity_W_per_m_K": 6.2, "conductivity_in_100_nm_grains_W_per_m_K": 4.9, "conductivity_by_axis_within_one_100_nm_grain_W_per_m_K": {"a": 4.4, "b": 4.4, "c": 5.8}, "frequency_below_which_heat_is_carried_in_100_nm_grains_cm-1": {"50%": 76, "90%": 217}, "percent_of_heat_by_the_lowest_three_branches_in_100_nm_grains": 78, "lattice_thermal_diffusivity_mm2_per_s": 2.4, "isochoric_heat_capacity_MJ_per_m3_K": 2.53, "heat_carriers": {"median_free_path_nm": 19, "median_speed_km_per_s": 2.7, "median_lifetime_ps": 6.3, "percent_of_heat_capacity_that_carries_half_the_heat": 2.8}, "frequency_below_which_heat_is_carried_cm-1": {"50%": 68, "90%": 189}, "percent_of_heat_by_frequency_cm-1": {"0 to 50": 32, "50 to 100": 46, "100 to 150": 8, "150 to 200": 5, "200 to 250": 4, "250 to 300": 2, "over 300": 3}, "percent_of_heat_by_branch": {"1": 35, "2": 30, "3": 18, "4": 1, "5": 1, "6": 2, "7 to 24": 13}, "modes_that_carry_the_most_heat": [{"branch": 1, "at": "q = (1/11, 0, 0)", "equivalent_wavevectors": 6, "frequency_cm-1": 18, "speed_km_per_s": 3.5, "lifetime_ps": 42, "percent_of_heat": 3.1}, {"branch": 2, "at": "q = (1/11, 0, 0)", "equivalent_wavevectors": 6, "frequency_cm-1": 20, "speed_km_per_s": 3.4, "lifetime_ps": 44, "percent_of_heat": 3.0}, {"branch": 2, "at": "q = (0, 1/11, 1/3)", "equivalent_wavevectors": 6, "frequency_cm-1": 28, "speed_km_per_s": 3.4, "lifetime_ps": 34, "percent_of_heat": 2.5}, {"branch": 3, "at": "q = (1/11, 0, 0)", "equivalent_wavevectors": 6, "frequency_cm-1": 28, "speed_km_per_s": 4.9, "lifetime_ps": 15, "percent_of_heat": 2.1}, {"branch": 3, "at": "q = (0, 0, 1/3)", "equivalent_wavevectors": 2, "frequency_cm-1": 38, "speed_km_per_s": 4.6, "lifetime_ps": 36, "percent_of_heat": 2.0}, {"branch": 1, "at": "q = (0, 1/11, 1/3)", "equivalent_wavevectors": 6, "frequency_cm-1": 24, "speed_km_per_s": 2.6, "lifetime_ps": 32, "percent_of_heat": 1.3}, {"branch": 1, "at": "q = (1/11, 0, 1/3)", "equivalent_wavevectors": 6, "frequency_cm-1": 22, "speed_km_per_s": 2.1, "lifetime_ps": 45, "percent_of_heat": 1.2}, {"branch": 3, "at": "q = (1/11, 0, 1/3)", "equivalent_wavevectors": 6, "frequency_cm-1": 47, "speed_km_per_s": 4.3, "lifetime_ps": 10, "percent_of_heat": 1.2}], "heat_capacity_weighted_anharmonic_linewidth_percent_of_frequency": 2.3, "cubic_forces_at_classical_thermal_displacements_percent_of_harmonic": 19, "four_phonon_percent_of_heat_carrying_phonons_scattering": 12, "tunnelling_percent_of_conductivity": 5}, "structure": {"cell": {"a": 5.194, "c": 13.744}, "sites": [["Mg", "3a", 0, 0, 0], ["Sn", "3b", 0, 0, 0.5], ["F", "18f", -0.0006, 0.3875, 0.7503]], "relaxed_in": "r²SCAN", "starting_structure": "a calculated one from the Materials Project"}, "ground_state": {"method": "r²SCAN", "program": "dft", "energy_above_hull_meV_per_atom": 0, "magnetic_order": "none"}, "notes_on_the_results": {"notes": ["The conductivity would be 13% higher without four-phonon scattering, and 1% lower in the relaxation-time approximation.", "Our own correction for the longest sound waves, which phono3py's mesh samples poorly, gives 8% of the conductivity.", "Tunnelling isn't calculated again for the mean values without four-phonon scattering, with one isotope of each element and in grains, but is held at 0.30 W/(m K).", "By the fitted force constants, the lowest optical mode at Γ is 111 cm⁻¹, with 100% of its kinetic energy on F; and the lowest mode of the waves that double the cell, at q = (0, 1/2, 1), is 64 cm⁻¹, with 54% of its kinetic energy on Sn and 37% on F.", "A separate calculation of its harmonic spectrum, by frozen waves, found no imaginary mode at its own wavevectors.", "The remaining notes are on the crystal's structure and ground state.", "Learned potentials relaxed some other structures of this formula and put them higher, and DFT didn't calculate them, so one may still be lower."]}, "run_times": {"this_property": ["Drawing of randomly displaced supercells: 2 s on 4 vCPUs (AMD EPYC).", "r²SCAN single point, 174 runs: from 5 s (24 atoms, 9 k-points) to 23 s (40 atoms, 9 k-points) on 4 vCPUs (AMD EPYC), summing to 40 min.", "r²SCAN DFPT permittivity and Born charges with their ground state (8 atoms, 98 k-points, further k-points of its own for the field's response): 6 s on 16 vCPUs (AMD EPYC).", "phono3py and FourPhonon, phonon Boltzmann transport with three-phonon scattering and randomly sampled four-phonon processes, after a fit of force constants to given forces (8 atoms, 1,089 three-phonon q-points): 3.4 min on 16 vCPUs (AMD EPYC).", "Together these used 3.6 vCPU-hours."]}}